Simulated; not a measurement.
{"formula": "CsCaAs", "space_group": "P4/nmm", "property": "effective masses", "method": {"name": "r²SCAN+rVV10 without spin–orbit coupling or phonons, as the bare bands' conductivity masses, averaged over each edge's carriers at 300 K", "program": "The DFT code and BoltzTraP2 26.3.1", "known_error": "In our tests against HSE06 with spin–orbit coupling, r²SCAN's mean masses were 8% off for the electrons of 12 semiconductors and 13% off for the holes of nine, which were mostly too light."}, "notes": ["A carrier's mass is the harmonic mean over directions.", "The distance to the next band is the least at one k-point, among the states within 0.1 eV of the edge.", "Spin–orbit coupling splits a degenerate valence top, and can make the holes' density-of-states mass lighter.", "Coordinates of k are in the reciprocal axes of the conventional cell.", "The remaining notes are on the crystal's structure and ground state.", "The gap in r²SCAN+rVV10 is typically 20 to 30% too narrow, by our tests."], "caution": "Some of these results are doubtful; see the notes after them.", "values": {"electron_mass_mₑ": 0.56, "electron_masses_by_direction_mₑ": {"in the ab plane": 0.45, "along c": 1.1}, "electron_density_of_states_mass_mₑ": 0.59, "effective_density_of_conduction_states_at_300_K_per_cm3": 1.2e+19, "conduction_bottom_at": "Γ", "distance_to_the_next_conduction_band_eV": 0.13, "hole_mass_mₑ": 2.0, "hole_masses_by_direction_mₑ": {"in the ab plane": 5.0, "along c": 0.89}, "hole_density_of_states_mass_mₑ": 6.8, "effective_density_of_valence_states_at_300_K_per_cm3": 4.5e+20, "valence_top_at": "M", "distance_to_the_next_valence_band_eV": 0.0}, "structure": {"origin_choice": 2, "cell": {"a": 5.147, "c": 8.211}, "sites": [["Cs", "2c", 0.25, 0.25, 0.374], ["Ca", "2a", 0.75, 0.25, 0], ["As", "2c", 0.25, 0.25, 0.822]], "relaxed_in": "r²SCAN+rVV10", "starting_structure": "a calculated one, made by putting other elements into a structure from the Materials Project or the Crystallography Open Database and relaxing it with the learned potential PET-OMat"}, "ground_state": {"method": "r²SCAN+rVV10", "program": "dft", "energy_above_hull_meV_per_atom": 0, "magnetic_order": "none"}, "notes_on_the_results": {"notes": ["Two bands meet at the valence top, to within 5 meV.", "HSE06 puts the valence top near k = (0.39, 0.39, 0), so the holes' masses may differ from these."]}, "run_times": {"this_property": ["r²SCAN+rVV10 single point with band energies, 2 runs (6 atoms, 75 k-points): 6 s (bands at 1 k-point) and 10 s (bands at 39 k-points) on 4 vCPUs (Intel Xeon).", "r²SCAN+rVV10 single point with band energies, 5 runs (6 atoms, 75 k-points): from 4 s (bands at 206 k-points) to 8 s (bands at 253 k-points) on 16 vCPUs, summing to 29 s.", "BoltzTraP2, band interpolation and Boltzmann transport (6 atoms, 7 bands, 673 irreducible k-points): 16 s on 4 vCPUs (Intel Xeon).", "Together these used 9.9 vCPU-minutes."]}}